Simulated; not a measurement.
{"formula": "Ra2CmO4", "space_group": "Pbam", "property": "effective masses", "method": {"name": "r²SCAN without spin–orbit coupling or phonons, as the bare bands' conductivity masses, averaged over each edge's carriers at 300 K", "program": "The DFT code and BoltzTraP2 26.3.1"}, "notes": ["A carrier's mass is the harmonic mean over directions.", "The distance to the next band is the least at one k-point, among the states within 0.1 eV of the edge.", "The moments are held in their order, which a real crystal may have lost at 300 K. Another order, even of nearly the same energy, can halve or double a heavy mass.", "Values are capped at 50 mₑ. A heavier mass is only rough, and the interpolation's noise can make it far too light.", "In reality an actinide's 5f bands are much changed by spin–orbit coupling and by correlation, which are left out, so the figures for any edge that is made of them are only a rough guide.", "The remaining notes are on the crystal's structure and ground state.", "Nearly all the compounds of Cm and Ra from which the hull is built are copies of like elements' compounds, so a missing competing phase is likelier than usual.", "A partly filled 5f shell has several states in r²SCAN, and a calculation can end in one that is up to 0.1 eV per atom above the lowest, with another gap and another ranking of the magnetic orders.", "The ground state's moments on curium are the spins alone, without the orbital moments that spin–orbit coupling brings. The real moments on curium, and their order, may be quite different, or they may vanish.", "r²SCAN puts the filled 5f levels of curium too high and the empty ones too low, so the real gap may be much wider than r²SCAN's, as it was by 1.5 to 2 eV in our tests of three dioxides.", "r²SCAN can choose the wrong magnetic order, or give one to a crystal that really has none."], "caution": "Some of these results are doubtful; see the notes after them.", "structure": {"cell": {"a": 6.689, "b": 10.877, "c": 3.758}, "sites": [["Ra", "4g", 0.0646, 0.3249, 0], ["Cm", "2b", 0, 0, 0.5], ["O", "4g", 0.2107, 0.0487, 0], ["O", "4h", 0.1267, 0.8231, 0.5]], "relaxed_in": "r²SCAN", "starting_structure": "a guess, made by putting other elements into another crystal's structure, with its cell estimated from like compounds, by learned potentials and a fit to DFT's volumes"}, "values": {"electron_mass_mₑ": 3.3, "electron_masses_by_direction_mₑ": {"along b": 2.4, "along c": 3.2, "along a": 5.5}, "electron_density_of_states_mass_mₑ": 3.6, "effective_density_of_conduction_states_at_300_K_per_cm3": 1.7e+20, "distance_to_the_next_conduction_band_of_its_spin_eV": 0.09, "hole_mass_mₑ": 4.3, "hole_masses_by_direction_mₑ": {"along c": 1.8, "along a": 8.2, "along b": "over 50"}, "hole_density_of_states_mass_mₑ": 8.2, "effective_density_of_valence_states_at_300_K_per_cm3": 5.9e+20, "distance_to_the_next_valence_band_of_its_spin_eV": 0.0}, "ground_state": {"method": "r²SCAN", "program": "dft", "energy_above_hull_meV_per_atom": 66, "magnetic_order": "antiferromagnetic"}, "notes_on_the_results": {"notes": ["Holes: 1.76 mₑ along c, 8.18 along a and 150 along b, with a harmonic mean of 4.30. Their density-of-states mass, with all bands and valleys, is 8.18 mₑ. Two bands of one spin meet at the edge, to within 5 meV.", "The gap of these bands, 0.49 eV, is well under HSE06's, 1.63, so their edges may be other states than the real ones, or have other shapes.", "The magnetic cell is twice as large as the crystal's primitive cell. That folds the bands, so the next band can be the same one, brought from another wavevector.", "The remaining notes are on the crystal's structure and ground state.", "Another structure of this formula, one built by analogy with a form of Ba₂GdO₄, in space group I4/mmm, lies 55 meV per atom below the crystal.", "The ground state's band edges weren't searched for again with spin–orbit coupling, so its gap with that may be too wide."], "on_the_method": {"known_error": "We have no test on magnets or on bands as narrow as its electrons' and holes', whose masses depend strongly on the functional, and whose real carriers often hop as small polarons."}}, "run_times": {"this_property": ["r²SCAN single point with band energies, 7 runs (28 atoms, 72 k-points, spin-polarised): from 44 s (bands at 2 k-points) to 9.6 min (bands at 320 k-points) on 16 vCPUs, summing to 24 min.", "BoltzTraP2, band interpolation and Boltzmann transport (28 atoms, 12 bands, 445 irreducible k-points): 8 s on 4 vCPUs (Intel Xeon).", "Together these used 6.5 vCPU-hours."]}}